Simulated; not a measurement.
{"formula": "As2O3", "space_group": "P2_1/c", "property": "relaxed structure and ground state", "method": {"name": "rev-vdW-DF2", "program": "VASP 6.6.1", "in_general": "The crystal is relaxed with density functional theory in VASP, a plane-wave PAW code, using rev-vdW-DF2, a nonlocal van der Waals functional, with spin. DFT starts from a learned potential's guess (PET-MAD or PET-OMat) where that lies near the starting structure, and from the starting structure too where the guess goes far. A few collinear magnetic orders are tried wherever a moment survives, and the relaxation keeps the starting symmetry unless such an order lowers it. All this is at 0 K, for perfectly ordered crystals, without zero-point energy, spin–orbit coupling or a Hubbard U. VASP gives the energies, forces and stresses, and our own optimiser moves the atoms and the cell, with the stress corrected for the finite cutoff."}, "structure": {"cell": {"a": 4.545, "b": 12.94, "c": 6.788, "beta": 127.15}, "sites": [["As", "4e", 0.1368, 0.1495, 0.136], ["As", "4e", 0.2749, 0.0982, 0.7346], ["O", "4e", 0.0177, 0.5999, 0.6666], ["O", "4e", 0.1252, 0.2155, 0.5552], ["O", "4e", 0.3325, 0.6409, 0.4598]], "relaxed_in": "rev-vdW-DF2", "starting_structure": "a measured one from the Crystallography Open Database", "before_relaxation": {"space_group": "P2_1/c", "cell": {"a": 4.53, "b": 12.99, "c": 6.698, "beta": 128.56}, "sites": [["As", "4e", 0.1459, 0.1496, 0.1416], ["As", "4e", 0.2846, 0.1017, 0.7423], ["O", "4e", 0.01, 0.6025, 0.6613], ["O", "4e", 0.1271, 0.219, 0.5647], ["O", "4e", 0.3156, 0.6381, 0.4608]]}}, "values": {"volume_Å3_per_atom": 15.91, "density_g_per_cm3": 4.13, "formation_energy_eV_per_atom": -1.271, "band_gap_eV": 3.81, "least_direct_gap_eV": 3.89, "magnetic_order": "none"}, "measured": ["Measured at an unlisted temperature: a = 4.530 Å, b = 12.990 Å, c = 6.698 Å and β = 128.56° (Pertlik, Monatshefte für Chemie - Chemical Monthly, 1978; COD 9009693). The relaxed volume is 3.2% larger. In the measured cell, the relaxed fractional coordinates put every atom within 0.09 Å of its measured place."], "notes_on_the_results": {"notes": ["Relaxed As₂O₃: space group P2_1/c, 20 atoms in the primitive cell, 15.91 Å³ per atom, 4.13 g/cm³", "Neighbours: As1 has 3 O (2 at 1.82 and 1 at 1.84 Å) [AsO₃ trigonal pyramid]. As2 has 3 O (1 at 1.80 and 2 at 1.82 Å) [AsO₃ trigonal pyramid]. O1 has 2 As at 1.82 and 1.84 Å (123° apart). O2 has 2 As at 1.80 and 1.82 Å (132° apart). O3 has 2 As at 1.82 Å (124° apart).", "The strongest bonds, judged by their lengths, form layers, and the shortest contact between those is As–O at 3.30 Å.", "Formation energy: −1.271 eV per atom, from grey As (space group R-3m) and O₂ molecules.", "Magnetism: no moments survive from a start with parallel spins.", "Band gap (rev-vdW-DF2): 3.81 eV, indirect, from a point near k = (0.07, 0.08, 0.01) to a point near k = (0.38, 0, −0.63). The least direct gap is 3.89 eV, at a point near k = (0.31, 0, −0.58). Here k is in the reciprocal axes of the conventional cell."]}, "run_times": {"this_calculation": ["VASP, rev-vdW-DF2 single point (20 atoms, 16 k-points, spin-polarised, light settings): 1.7 min on 32 vCPUs (Intel Xeon).", "The learned potential PET-OMat, finite-difference Hessian to precondition DFT's relaxation, 2 runs (20 atoms): 11 to 13 s each on 4 vCPUs (AMD EPYC).", "VASP, rev-vdW-DF2 relaxation, 2 runs (20 atoms): 4.4 min (72 k-points, 3 steps) and 6.7 min (16 k-points, 6 steps) on 32 vCPUs (Intel Xeon).", "VASP, rev-vdW-DF2 single point with band energies (20 atoms, 30 k-points, bands at 148 k-points): 4.3 min on 32 vCPUs (Intel Xeon).", "Together these used 9.1 vCPU-hours."]}}